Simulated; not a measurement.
{"formula": "Ba2BiPuO6", "space_group": "C2/m", "property": "effective masses", "method": {"name": "r²SCAN without spin–orbit coupling or phonons, as the bare bands' conductivity masses, averaged over each edge's carriers at 300 K", "program": "The DFT code and BoltzTraP2 26.3.1"}, "notes": ["A carrier's mass is the harmonic mean over directions.", "The distance to the next band is the least at one k-point, among the states within 0.1 eV of the edge.", "The masses are averaged over magnetic domains.", "The moments are held in their order, which a real crystal may have lost at 300 K. Another order, even of nearly the same energy, can halve or double a heavy mass.", "Values are capped at 50 mₑ. A heavier mass is only rough, and the interpolation's noise can make it far too light.", "In reality an actinide's 5f bands are much changed by spin–orbit coupling and by correlation, which are left out, so the figures for any edge that is made of them are only a rough guide.", "The remaining notes are on the crystal's structure and ground state.", "A partly filled 5f shell has several states in r²SCAN, and a calculation can end in one that is up to 0.1 eV per atom above the lowest, with another gap and another ranking of the magnetic orders.", "r²SCAN puts the filled 5f levels of plutonium too high and the empty ones too low, so the real gap may be much wider than r²SCAN's, as it was by 1.5 to 2 eV in our tests of three dioxides.", "With spin–orbit coupling a gap in r²SCAN is usually too narrow, so it needn't be nearer the real one than the gap without.", "r²SCAN can choose the wrong magnetic order, or give one to a crystal that really has none."], "caution": "Some of these results are doubtful; see the notes after them.", "structure": {"cell": {"a": 10.717, "b": 6.192, "c": 6.259, "beta": 125.49}, "sites": [["Ba", "4i", 0.2497, 0, 0.7407], ["Bi", "2a", 0, 0, 0], ["Pu", "2d", 0, 0.5, 0.5], ["O", "4i", 0.2618, 0, 0.1808], ["O", "8j", 0.0456, 0.2591, 0.307]], "relaxed_in": "r²SCAN", "starting_structure": "a calculated one, made by putting other elements into a structure from the Materials Project or the Crystallography Open Database and relaxing it with the learned potential PET-OMat"}, "values": {"electron_mass_mₑ": "over 50", "electron_masses_by_direction_mₑ": {"at 3° from c": "over 50", "at 3° from the normal to the bc plane": "over 50", "along b": "over 50"}, "electron_density_of_states_mass_mₑ": 29, "effective_density_of_conduction_states_at_300_K_per_cm3": 3.9e+21, "distance_to_the_next_conduction_band_of_its_spin_eV": 0.39, "hole_mass_mₑ": 11, "hole_masses_by_direction_mₑ": {"at 2° from c": 7.1, "along b": 12, "at 2° from the normal to the bc plane": 17}, "hole_density_of_states_mass_mₑ": 9.5, "effective_density_of_valence_states_at_300_K_per_cm3": 7.3e+20, "distance_to_the_next_valence_band_of_its_spin_eV": 0.0}, "ground_state": {"method": "r²SCAN", "program": "dft", "energy_above_hull_meV_per_atom": 0, "magnetic_order": "antiferromagnetic"}, "notes_on_the_results": {"notes": ["Electrons: 270 mₑ at 3° from c, 2600 at 3° from the normal to the bc plane and 3700 along b, with a harmonic mean of 690. Their density-of-states mass, with all bands and valleys, is 28.7 mₑ. At the edge's own wavevector, the next band of its spin lies 0.39 eV higher. Among the states within 0.1 eV of the edge, that vertical distance is no smaller.", "HSE06 puts a band edge in another valley, so the masses may differ from these.", "The gap of these bands, 1.37 eV, is well under HSE06's, 2.38, so their edges may be other states than the real ones, or have other shapes.", "The magnetic cell is twice as large as the crystal's primitive cell. That folds the bands, so the next band can be the same one, brought from another wavevector.", "The remaining notes are on the crystal's structure and ground state.", "The ground state's moments on plutonium are the spins alone, without the orbital moments that spin–orbit coupling brings. The real moments on plutonium, and their order, may be quite different, or they may vanish."], "on_the_method": {"known_error": "We have no test on magnets or on bands as narrow as its electrons' and holes', whose masses depend strongly on the functional, and whose real carriers often hop as small polarons."}}, "run_times": {"this_property": ["r²SCAN single point with band energies, 5 runs (20 atoms, 108 k-points, spin-polarised): from 3.6 min (bands at 97 k-points) to 5.8 min (bands at 307 k-points) on 16 vCPUs (AMD EPYC), summing to 25 min.", "BoltzTraP2, band interpolation and Boltzmann transport (20 atoms, 16 bands, 449 irreducible k-points): 12 s on 4 vCPUs (AMD EPYC).", "Together these used 6.7 vCPU-hours."]}}